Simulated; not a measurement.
{"formula": "Pd2AgAu3In3", "space_group": "P-62m", "property": "electric field gradients and quadrupole couplings", "method": {"name": "r²SCAN", "program": "our DFT code", "known_error": "These runs use's own PAW data, which differ from the ground state's."}, "notes": ["The gradients are for atoms at rest. Vzz is the tensor's principal value of largest size. A coupling is the size of eQVzz/h, for the isotope's tabulated quadrupole moment Q (Stone, IAEA, INDC(NDS)-0833, 2021).", "Spin–orbit coupling is left out, which can move the gradients at and beside Au and In. In our tests it moved some heavy elements' by next to nothing, and Bi's in Bi₂Se₃ by over half."], "caution": "Some of these results are doubtful; see the notes after them.", "structure": {"cell": {"a": 7.9, "c": 3.021}, "sites": [["Pd", "2c", "1/3", "2/3", 0], ["Ag", "1b", 0, 0, 0.5], ["Au", "3f", 0.2974, 0, 0], ["In", "3g", 0.6234, 0, 0.5]], "relaxed_in": "r²SCAN", "starting_structure": "a calculated one from the Alexandria database"}, "values": {"sites": {"Pd": {"Vzz_1e21_V_per_m2": 1.91, "asymmetry": 0.0, "isotope": "105Pd", "quadrupole_coupling_size_MHz": 30.5, "highest_NQR_line_MHz": 9.14}, "Ag": {"Vzz_1e21_V_per_m2": 0.95, "asymmetry": 0.0}, "Au": {"Vzz_1e21_V_per_m2": 3.4, "asymmetry": 0.35, "Vzz_axis": "along c (towards a neighbouring Au)", "isotope": "197Au", "quadrupole_coupling_size_MHz": 45.0, "highest_NQR_line_MHz": 23.0}, "In": {"Vzz_1e21_V_per_m2": -5.03, "asymmetry": 0.61, "isotope": "115In", "quadrupole_coupling_size_MHz": 93.8, "highest_NQR_line_MHz": 15.2}}}, "ground_state": {"method": "r²SCAN", "program": "our DFT code", "energy_above_hull_meV_per_atom": 102, "magnetic_order": "none"}, "notes_on_the_results": {"notes": ["At Au, a coarser mesh of k-points changes the gradient by 7%.", "By Löwdin's projections in our DFT code, Au's d orbitals hold 9.72 electrons, and dxy + dx²−y² − (dxz + dyz)/2 − dz² is −0.01, with z along the axis of Vzz. These counts move charge from anions to cations, so they compare only between sites with like neighbours, and to about 0.03 electron. A positive imbalance makes Vzz more positive, but uneven p orbitals, which aren't counted, often outweigh it.", "The gradient at Pd is what is left of large parts that cancel. In our repeats of gradients over 0.3 × 10²¹ V/m² that passed our other checks, our DFT code's and VASP's sizes differed by over a quarter at 3 of 36 sites of Pd.", "The gradient at Au is less sure than the known error says. Those of linear gold(I) were 11 to 38% too small, and those of square-planar gold(III) up to 1.9 mm/s off, most of all where the measured one is near zero.", "At Pd, Ag and In, a coarser mesh of k-points may change the gradient by up to a quarter, or by 0.04 × 10²¹ V/m² where it is small."]}, "run_times": {"this_property": ["Our DFT code, r²SCAN single point with electric field gradients (9 atoms, 3,267 k-points): 2.0 min on 4 vCPUs (Intel Xeon).", "Our DFT code, r²SCAN single point with electric field gradients on a coarser k-mesh as a check (9 atoms, 1,344 k-points): 71 s on 4 vCPUs (Intel Xeon).", "Our DFT code, r²SCAN single point (9 atoms, 784 k-points): 55 s on 4 vCPUs (Intel Xeon).", "Together these used 17 vCPU-minutes."]}}